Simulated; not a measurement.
{"formula": "FeCm2SbO7", "space_group": "Imma", "property": "refractive index and optical absorption", "method": {"name": "r²SCAN+U by independent particles, moved to HSE06's gap, without excitons, local fields, phonons or spin–orbit coupling", "program": "dft", "known_error": "We have no test on magnets, and in our tests on 54 other crystals with direct gaps over 1.2 eV, it missed the refractive index measured below the gap by 3% on average."}, "notes": ["Spin–orbit coupling, which is left out, narrows the band gap by an estimated 0.27 eV, and may move the onsets by as much.", "The onsets share the error of HSE06's gap. We have no test on such magnets, and in our tests on four magnetic dioxides of actinides HSE06 missed the measured gap by 0.3 eV on average.", "Coordinates of k are in the reciprocal axes of the conventional cell.", "The remaining notes are on the crystal's structure and ground state.", "Nearly all the compounds of Cm from which the hull is built are copies of like elements' compounds, so a missing competing phase is likelier than usual.", "In our tests on oxides, the gap in r²SCAN with a U missed measured ones by 0.5 eV on average, and was about as often too wide as too narrow.", "With spin–orbit coupling a gap in r²SCAN+U is usually too narrow, so it needn't be nearer the real one than the gap without.", "r²SCAN+U can choose the wrong magnetic order, or give one to a crystal that really has none."], "caution": "Some of these results are doubtful; see the notes after them.", "values": {"refractive_index_at_long_wavelengths": 2.11, "electronic_permittivity": 4.47, "refractive_index_at_589_nm": 2.17, "refractive_index_at_589_nm_by_polarisation": {"along a": 2.21, "along b": 2.14, "along c": 2.16}, "birefringence_at_long_wavelengths": 0.059, "birefringence_at_589_nm": 0.074, "abbe_number": 25, "onset_of_direct_absorption_at_1_per_μm_eV": 3.54, "onset_above_band_gap_eV": 0.36, "onset_of_direct_absorption_at_10_per_μm_eV": 4.2, "direct_absorption_at_589_nm_per_μm": 0, "efficiency_of_an_ideal_solar_cell_0.5_μm_thick_by_direct_absorption_percent": 1.0}, "structure": {"cell": {"a": 7.334, "b": 7.429, "c": 10.406}, "sites": [["Fe", "4c", 0.25, 0.25, 0.25], ["Cm", "4a", 0, 0, 0], ["Cm", "4d", 0.25, 0.25, 0.75], ["Sb", "4b", 0, 0, 0.5], ["O", "4e", 0, 0.25, 0.1671], ["O", "4e", 0, 0.25, 0.5748], ["O", "4e", 0, 0.25, 0.8738], ["O", "16j", 0.1992, 0.0395, 0.3752]], "relaxed_in": "r²SCAN+U (U = 2.5 eV on Fe)", "starting_structure": "a guess, made by putting other elements into another crystal's structure, with its cell estimated from like compounds, by learned potentials and a fit to DFT's volumes"}, "ground_state": {"method": "r²SCAN+U", "program": "dft", "energy_above_hull_meV_per_atom": 1, "magnetic_order": "antiferromagnetic"}, "notes_on_the_results": {"notes": ["Every transition is moved up by 1.20 eV, which makes the least direct gap 3.40 eV, as in HSE06. The band gap in HSE06 is 3.17 eV, and without phonons nothing is absorbed between the two.", "The transition across r²SCAN+U's least direct gap, at the zone-boundary point k = (0.5, 0.5, 0), is weak: its Kane energy 2|p|²/m is 0.02 eV, as a mean over polarisations (0.01 along a, 0.04 along b and 0.00 along c). No transition at that point up to 3.0 eV higher has a mean Kane energy of 1 eV.", "Some polarisation reaches 1 per μm at 3.50 eV, and at 3.83 eV all of them do, a spread of 0.34 eV. By axis, it is first reached at 3.52 eV along a, 3.83 eV along b and 3.50 eV along c.", "Up to 10 eV, the mean ε₂, smoothed by 0.1 eV, has peaks of 3.7 at 5.9 eV and 4.0 at 7.3 eV.", "Sunlight (AM1.5G) offers 1.1 mA/cm² above the band gap of 3.17 eV, of which a film 500 nm thick on a mirror, with no reflection at its front, absorbs 0.4 by direct transitions. With only the radiative loss of a perfect absorber with that gap, a film's efficiency would be 1.0%.", "In a magnet one shift for all transitions is crude, and those within an ion's own shell, which colour many such crystals, are missing. If p, d or f levels of Cm and Sb form a band edge, spin–orbit coupling mixes them, which can brighten a weak or forbidden transition, though not one that parity forbids, and can shrink the spread between polarisations. r²SCAN+U misplaces the f levels of Cm, so the transitions from or to them are unreliable.", "The order of its spins splits polarisations that the given structure makes alike, so the spread of the onsets is unsure, and the birefringence may owe something to that order."]}, "run_times": {"this_property": ["HSE06 single point with band energies (22 atoms, 3×3×3 k-mesh, bands at 7 k-points, spin-polarised): 11 min on 16 vCPUs (Intel Xeon).", "r²SCAN+U single point with independent-particle optics, 2 runs (22 atoms, 5×5×5 k-mesh, spin-polarised): 98 s (1 k-point for the optics, 89 empty bands) and 57 min (121 empty bands, k·p interpolation between the k-points) on 16 vCPUs (Intel Xeon).", "Together these used 19 vCPU-hours."]}}